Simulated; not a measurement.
{"material": "amorphous Al₀.₅Zr₀.₅O₁.₂₇N₀.₃₂ on monolayer MoTe₂", "family": "amorphous insulators on monolayer channels", "design": {"channel": "MoTe2", "host": "Al", "guest": "Zr", "share": 0.5, "nitrogen": 0.2}, "what": "one periodic stack of amorphous Al₀.₅Zr₀.₅O₁.₂₇N₀.₃₂ and monolayer MoTe₂, with two interfaces", "formula": "Al30Mo12Zr30H8N20O79Te24", "method": "A stack is periodic, with one perfect trigonal prismatic sheet of 12 formula units between the two faces of a film of the insulator. The film was melted and quenched alone by the learned potential PET-MAD, with every mass set to 25 u, and four hydrogens on each face, which extra anions balance (two H₂O in an oxide). Restraints kept it within 21 Å, the anions apart, and each hydrogen on an anion near its face. That potential, with D3's dispersion, laid the sheet on the film and set the stack's height. Then r²SCAN+rVV10 relaxed its atoms for up to about eight steps at Γ, and r²SCAN at one other k-point lined up the sheet and the film's middle by the potentials at their atoms. The insulator's edges are medians over 6 cells of the glass alone, which PET-MAD quenched and r²SCAN relaxed. They are from PBE0 with 1/ε∞ of exact exchange, in one snapshot of PET-MAD's zero-point and 300 K vibrations. The sheet is cut from the 2H crystal, as r²SCAN+rVV10 relaxes that. Its edges are the free sheet's in HSE06, each moved as spin–orbit coupling moves r²SCAN's. The code is our DFT code, but for the crystal, the spin–orbit shifts and the glass's ε∞, which are VASP's.", "check_against_measurements": {"summary": "This method failed its check, against 20 barriers for holes by photoemission on MoS₂ and WS₂ of one or more layers. A change of insulator was 1.31 eV off (root mean square), where 0.5 was allowed and predicting no change gives 1.28. The values were 1.0 eV off, and the worst, one each of TiO₂ and ZnO, 2.5 eV. Three changes of channel on silica were 0.95 eV off, against 0.57. Six conduction edges by internal photoemission were from 0.4 eV too low to 1.4 eV too high. These figures are from before hydrogen was tethered to the anions in the melt. The channel's gap, which the barrier for electrons subtracts, is unchecked, as are the density, the permittivity and the bonds.", "properties": {}}, "caveats": ["The barriers rest on the dipoles of the film's faces, which the potential and the assumed amount of hydrogen set, and the standard errors leave that out. The potential feels no long-range field, and nothing keeps a film unpolarised. So a stack's barriers are for the film's middle, between faces whose own can differ by 2 eV. An insulator that is grown on a sheet may meet it quite differently, and its screening of the sheet's gap isn't included.", "A stack has a gap if r²SCAN gives it over 0.3 eV at its one k-point. The others are averaged in, and the mean is unsound if they are the majority.", "By our own rule, a cell is partly crystallised if its cations' strongest Bragg peak is over half a perfect crystal's. Glassy ones have 0.15 to 0.4 of it, and some lie between.", "The hybrid's gaps of these glasses can miss those of real films by about 2 eV either way. Silica's is 9.9 eV against a measured 8.9 (Afanas'ev and Stesmans, 2000).", "The quick quench leaves defects in some films, such as molecules of water, or silicon with under four anions."], "this_stack": {"electron_barrier_ev": 1.564, "hole_barrier_ev": 1.982, "r2scan_gap_at_one_k_point_ev": 1.484}, "mean_of_all_stacks": {"electron_barrier_ev": 1.248, "hole_barrier_ev": 2.3, "percent_with_a_gap": 93.75}, "partly_crystallised": false, "strongest_bragg_peak_of_the_cations": 0.158, "closest_pair_across_without_hydrogen": {"atoms": "Te–O", "angstrom": 3.13}, "hydrogens_on_no_anion": 0, "oxygens_with_two_or_more_hydrogens": 0, "quench_ps": 14.7, "structure_from_learned_potential": {"lattice_angstrom": [[12.271, 0.0, 0.0], [-6.135, 10.627, 0.0], [0.0, 0.0, 24.343]], "sites_fractional": [["Mo", 0.1733, 0.6554, 0.0701], ["Te", 0.8403, 0.3224, 0.9957], ["Te", 0.8384, 0.3231, 0.1446], ["Mo", 0.3391, 0.9871, 0.0683], ["Te", 0.0076, 0.6575, 0.9965], ["Te", 0.0068, 0.6569, 0.1435], ["Mo", 0.1777, 0.1563, 0.0689], ["Te", 0.8394, 0.8211, 0.9966], ["Te", 0.8391, 0.8209, 0.1436], ["Mo", 0.3376, 0.4869, 0.0702], ["Te", 0.0081, 0.1578, 0.9974], ["Te", 0.0102, 0.1541, 0.1407], ["Mo", 0.5058, 0.8212, 0.0707], ["Te", 0.1707, 0.488, 0.9958], ["Te", 0.1734, 0.4892, 0.1444], ["Mo", 0.5067, 0.3224, 0.0685], ["Te", 0.1731, 0.9885, 0.9945], ["Te", 0.1756, 0.9896, 0.143], ["Mo", 0.6726, 0.6547, 0.0699], ["Te", 0.3402, 0.3231, 0.9946], ["Te", 0.3419, 0.3222, 0.1434], ["Mo", 0.8386, 0.9874, 0.0702], ["Te", 0.5041, 0.6526, 0.9971], ["Te", 0.5054, 0.6534, 0.144], ["Mo", 0.6737, 0.156, 0.07], ["Te", 0.3396, 0.8197, 0.9954], ["Te", 0.3393, 0.8227, 0.1435], ["Mo", 0.8404, 0.4892, 0.0697], ["Te", 0.5075, 0.1548, 0.9948], ["Te", 0.5039, 0.1535, 0.1413], ["Mo", 0.0077, 0.824, 0.07], ["Te", 0.6748, 0.4894, 0.9952], ["Te", 0.6724, 0.4881, 0.1426], ["Mo", 0.0058, 0.3239, 0.0705], ["Te", 0.6728, 0.9892, 0.9972], ["Te", 0.6729, 0.9884, 0.1441], ["N", 0.6388, 0.1357, 0.5296], ["O", 0.8821, 0.3346, 0.7745], ["O", 0.1784, 0.1937, 0.6505], ["O", 0.2776, 0.6823, 0.6093], ["Zr", 0.7836, 0.1101, 0.6365], ["O", 0.3148, 0.1691, 0.3211], ["O", 0.3921, 0.665, 0.7577], ["O", 0.7914, 0.7253, 0.4986], ["Zr", 0.0841, 0.388, 0.5227], ["O", 0.6068, 0.3168, 0.5902], ["N", 0.3517, 0.4578, 0.2954], ["O", 0.9844, 0.1329, 0.3942], ["Al", 0.1909, 0.5347, 0.6427], ["Al", 0.7511, 0.3412, 0.7539], ["O", 0.1476, 0.9487, 0.6561], ["O", 0.4964, 0.3915, 0.3515], ["Al", 0.9931, 0.3599, 0.7223], ["N", 0.907, 0.0614, 0.5967], ["Al", 0.7189, 0.8456, 0.6183], ["Al", 0.7162, 0.5479, 0.4893], ["Zr", 0.9499, 0.7546, 0.5457], ["O", 0.5259, 0.2885, 0.248], ["Zr", 0.0238, 0.4556, 0.8377], ["Zr", 0.3007, 0.7681, 0.7896], ["Al", 0.3357, 0.4391, 0.4445], ["O", 0.1046, 0.572, 0.5227], ["Zr", 0.0005, 0.9928, 0.6358], ["O", 0.4335, 0.7841, 0.5235], ["O", 0.8936, 0.5995, 0.6071], ["Zr", 0.5107, 0.2041, 0.3195], ["O", 0.3638, 0.9247, 0.5718], ["N", 0.4966, 0.9275, 0.7601], ["Zr", 0.3049, 0.1445, 0.6785], ["N", 0.7325, 0.9434, 0.6822], ["O", 0.5097, 0.2176, 0.4029], ["O", 0.3034, 0.9128, 0.458], ["O", 0.5942, 0.6777, 0.3455], ["O", 0.4575, 0.4096, 0.4594], ["N", 0.4715, 0.8338, 0.3751], ["O", 0.4238, 0.1377, 0.5043], ["Zr", 0.9973, 0.5569, 0.4548], ["O", 0.3801, 0.0217, 0.6735], ["O", 0.0497, 0.0301, 0.3079], ["Al", 0.2521, 0.3552, 0.6317], ["O", 0.6604, 0.5395, 0.6546], ["N", 0.6255, 0.1253, 0.6501], ["Zr", 0.5519, 0.8, 0.7179], ["Al", 0.9506, 0.0602, 0.5273], ["N", 0.8511, 0.8019, 0.6149], ["Al", 0.3303, 0.3173, 0.3372], ["Al", 0.8232, 0.9531, 0.7445], ["O", 0.8557, 0.0692, 0.7944], ["O", 0.5989, 0.2155, 0.7702], ["O", 0.6403, 0.0448, 0.8574], ["N", 0.0396, 0.5057, 0.6745], ["Al", 0.5099, 0.717, 0.3963], ["O", 0.7509, 0.9304, 0.32], ["N", 0.186, 0.778, 0.7251], ["Al", 0.5518, 0.5575, 0.6073], ["O", 0.3654, 0.1694, 0.599], ["Al", 0.9004, 0.4634, 0.6293], ["Zr", 0.8467, 0.3135, 0.2977], ["Al", 0.7163, 0.9577, 0.8411], ["N", 0.5531, 0.7008, 0.6301], ["O", 0.7039, 0.5349, 0.4102], ["Zr", 0.454, 0.3179, 0.5347], ["O", 0.9154, 0.5116, 0.8818], ["O", 0.8232, 0.177, 0.3527], ["O", 0.9223, 0.2306, 0.6809], ["O", 0.9594, 0.9498, 0.7205], ["N", 0.8045, 0.9951, 0.4841], ["O", 0.7162, 0.453, 0.7863], ["O", 0.6019, 0.8122, 0.8813], ["O", 0.4452, 0.017, 0.3352], ["O", 0.711, 0.3412, 0.334], ["O", 0.2525, 0.2, 0.494], ["Al", 0.0351, 0.6286, 0.7182], ["Zr", 0.8633, 0.1717, 0.4386], ["O", 0.9913, 0.7898, 0.8163], ["Zr", 0.4974, 0.1039, 0.5899], ["O", 0.8538, 0.0159, 0.888], ["O", 0.1463, 0.3973, 0.6005], ["O", 0.4025, 0.4101, 0.6014], ["O", 0.9432, 0.3695, 0.4569], ["N", 0.6477, 0.0814, 0.4277], ["N", 0.4072, 0.2081, 0.8374], ["O", 0.372, 0.5732, 0.4031], ["O", 0.194, 0.6817, 0.4332], ["O", 0.2249, 0.0522, 0.7571], ["Al", 0.5671, 0.1725, 0.4635], ["Zr", 0.2476, 0.8484, 0.6405], ["O", 0.5177, 0.5175, 0.7752], ["Al", 0.5121, 0.0063, 0.6944], ["O", 0.9341, 0.6966, 0.7074], ["O", 0.6546, 0.5385, 0.2766], ["O", 0.387, 0.5361, 0.8505], ["O", 0.7197, 0.6292, 0.8606], ["Zr", 0.5082, 0.0548, 0.8202], ["O", 0.0004, 0.2961, 0.869], ["O", 0.908, 0.5035, 0.2794], ["O", 0.2535, 0.4571, 0.4973], ["O", 0.6566, 0.1442, 0.2772], ["O", 0.0335, 0.4206, 0.3327], ["O", 0.8497, 0.8493, 0.4016], ["Al", 0.8251, 0.6605, 0.6533], ["Zr", 0.8652, 0.6038, 0.8315], ["Al", 0.9765, 0.1499, 0.8464], ["O", 0.202, 0.6114, 0.8368], ["N", 0.0303, 0.2113, 0.4915], ["Zr", 0.2218, 0.0226, 0.4912], ["N", 0.9668, 0.6187, 0.3771], ["O", 0.8644, 0.3583, 0.5746], ["O", 0.9334, 0.2118, 0.2596], ["Al", 0.7677, 0.8352, 0.4627], ["Zr", 0.236, 0.4866, 0.3428], ["Al", 0.6298, 0.3806, 0.6564], ["N", 0.6836, 0.8246, 0.7838], ["Zr", 0.0718, 0.8744, 0.7482], ["Zr", 0.3093, 0.4697, 0.7673], ["O", 0.8562, 0.7338, 0.3213], ["O", 0.2804, 0.4757, 0.6817], ["O", 0.3388, 0.9051, 0.841], ["Al", 0.7197, 0.312, 0.5409], ["Al", 0.1326, 0.1898, 0.4385], ["Zr", 0.7805, 0.5391, 0.3297], ["O", 0.6085, 0.7822, 0.4523], ["Al", 0.0447, 0.5734, 0.3234], ["O", 0.4922, 0.2965, 0.6972], ["O", 0.1137, 0.1448, 0.8388], ["O", 0.1326, 0.7946, 0.5678], ["O", 0.1221, 0.405, 0.7682], ["Zr", 0.2569, 0.7591, 0.5153], ["O", 0.4571, 0.8573, 0.6586], ["N", 0.6402, 0.356, 0.4855], ["Al", 0.2479, 0.1677, 0.8078], ["O", 0.6418, 0.9131, 0.5772], ["O", 0.3148, 0.3006, 0.7602], ["Al", 0.5634, 0.3803, 0.4189], ["O", 0.8748, 0.5768, 0.5012], ["Zr", 0.5929, 0.6612, 0.8311], ["Al", 0.524, 0.5291, 0.3093], ["Al", 0.7569, 0.7929, 0.3408], ["O", 0.6028, 0.5213, 0.5442], ["O", 0.0476, 0.8078, 0.4679], ["O", 0.7734, 0.3985, 0.6825], ["O", 0.0433, 0.9744, 0.5388], ["Zr", 0.9252, 0.0828, 0.3191], ["Zr", 0.6081, 0.0065, 0.3511], ["Zr", 0.9925, 0.7981, 0.3893], ["Zr", 0.5173, 0.3484, 0.7791], ["Al", 0.1776, 0.0392, 0.3439], ["O", 0.1457, 0.0474, 0.4164], ["Zr", 0.6134, 0.9509, 0.4979], ["O", 0.9817, 0.5677, 0.7824], ["O", 0.164, 0.8886, 0.3498], ["N", 0.2183, 0.6651, 0.3197], ["Zr", 0.3044, 0.8319, 0.3793], ["N", 0.229, 0.3249, 0.3913], ["Al", 0.4655, 0.7769, 0.5975], ["H", 0.9758, 0.2253, 0.2244], ["H", 0.574, 0.3805, 0.2479], ["H", 0.6276, 0.1108, 0.2408], ["H", 0.2591, 0.6975, 0.2821], ["H", 0.4185, 0.2283, 0.8783], ["H", 0.8633, 0.9687, 0.9173], ["H", 0.5528, 0.8213, 0.9096], ["H", 0.3367, 0.5675, 0.8677]]}, "structure_after_r2scan": {"lattice_angstrom": [[12.271, 0.0, 0.0], [-6.135, 10.627, 0.0], [0.0, 0.0, 24.343]], "sites_fractional": [["Mo", 0.2081, 0.6503, 0.0736], ["Te", 0.8586, 0.317, 0.9959], ["Te", 0.8573, 0.3207, 0.1502], ["Mo", 0.343, 0.9665, 0.0725], ["Te", 0.0284, 0.6532, 0.0055], ["Te", 0.0271, 0.6525, 0.1408], ["Mo", 0.2112, 0.151, 0.0729], ["Te", 0.8599, 0.8179, 0.9966], ["Te", 0.8595, 0.8169, 0.1507], ["Mo", 0.3422, 0.4667, 0.0738], ["Te", 0.028, 0.1521, 0.0061], ["Te", 0.0295, 0.1511, 0.1389], ["Mo", 0.5252, 0.8307, 0.0746], ["Te", 0.1912, 0.4829, 0.9963], ["Te", 0.1922, 0.4838, 0.1511], ["Mo", 0.5258, 0.3328, 0.0729], ["Te", 0.1929, 0.9838, 0.9953], ["Te", 0.1942, 0.9842, 0.1505], ["Mo", 0.708, 0.651, 0.0731], ["Te", 0.3596, 0.318, 0.9957], ["Te", 0.3605, 0.3171, 0.1508], ["Mo", 0.8449, 0.9693, 0.0738], ["Te", 0.5242, 0.648, 0.0069], ["Te", 0.5256, 0.6483, 0.1418], ["Mo", 0.7073, 0.1512, 0.074], ["Te", 0.3602, 0.8154, 0.996], ["Te", 0.3585, 0.8167, 0.1507], ["Mo", 0.846, 0.4712, 0.0725], ["Te", 0.5256, 0.1502, 0.0053], ["Te", 0.5233, 0.1482, 0.1395], ["Mo", 0.0273, 0.8342, 0.0734], ["Te", 0.6934, 0.4844, 0.9956], ["Te", 0.6943, 0.4849, 0.1489], ["Mo", 0.0254, 0.3333, 0.0737], ["Te", 0.692, 0.9851, 0.9985], ["Te", 0.693, 0.9836, 0.1509], ["N", 0.6333, 0.1364, 0.5287], ["O", 0.8781, 0.3379, 0.7744], ["O", 0.1745, 0.1966, 0.6497], ["O", 0.2715, 0.6842, 0.6073], ["Zr", 0.778, 0.1091, 0.6368], ["O", 0.3109, 0.1691, 0.3196], ["O", 0.3863, 0.6667, 0.757], ["O", 0.7856, 0.7259, 0.498], ["Zr", 0.0807, 0.3887, 0.5217], ["O", 0.6013, 0.3168, 0.5896], ["N", 0.3481, 0.4573, 0.294], ["O", 0.9806, 0.133, 0.3927], ["Al", 0.1858, 0.5372, 0.6415], ["Al", 0.7471, 0.3433, 0.7531], ["O", 0.1432, 0.9517, 0.6554], ["O", 0.4917, 0.3911, 0.3506], ["Al", 0.9889, 0.3623, 0.7224], ["N", 0.9067, 0.0693, 0.5961], ["Al", 0.712, 0.8441, 0.6178], ["Al", 0.7127, 0.5485, 0.4882], ["Zr", 0.9446, 0.7579, 0.5444], ["O", 0.5258, 0.2885, 0.2472], ["Zr", 0.0193, 0.4593, 0.8382], ["Zr", 0.296, 0.7697, 0.7896], ["Al", 0.3315, 0.4399, 0.443], ["O", 0.0988, 0.5712, 0.5218], ["Zr", 0.9967, 0.997, 0.6347], ["O", 0.4296, 0.7861, 0.5225], ["O", 0.8901, 0.6027, 0.6063], ["Zr", 0.5064, 0.2042, 0.319], ["O", 0.361, 0.9249, 0.5721], ["N", 0.4959, 0.9288, 0.7593], ["Zr", 0.3005, 0.148, 0.6788], ["N", 0.7274, 0.9419, 0.6818], ["O", 0.5079, 0.2196, 0.4021], ["O", 0.2988, 0.9138, 0.4577], ["O", 0.5887, 0.6772, 0.3451], ["O", 0.4529, 0.4096, 0.458], ["N", 0.4677, 0.8348, 0.3734], ["O", 0.4199, 0.1389, 0.5039], ["Zr", 0.9928, 0.5559, 0.4536], ["O", 0.3757, 0.0235, 0.6734], ["O", 0.0426, 0.022, 0.3088], ["Al", 0.2475, 0.3575, 0.6306], ["O", 0.6557, 0.541, 0.6532], ["N", 0.6205, 0.1259, 0.6499], ["Zr", 0.5468, 0.7988, 0.7169], ["Al", 0.946, 0.0626, 0.5264], ["N", 0.8454, 0.8042, 0.614], ["Al", 0.326, 0.3169, 0.3358], ["Al", 0.8175, 0.9533, 0.7442], ["O", 0.8488, 0.0676, 0.7946], ["O", 0.5963, 0.2177, 0.7717], ["O", 0.6385, 0.0404, 0.859], ["N", 0.035, 0.5078, 0.674], ["Al", 0.505, 0.7179, 0.3955], ["O", 0.7453, 0.9285, 0.3194], ["N", 0.1822, 0.7804, 0.7242], ["Al", 0.5472, 0.5588, 0.6057], ["O", 0.3603, 0.17, 0.5989], ["Al", 0.8957, 0.4655, 0.6285], ["Zr", 0.8435, 0.3118, 0.2959], ["Al", 0.715, 0.9546, 0.8426], ["N", 0.5465, 0.7015, 0.6294], ["O", 0.7004, 0.5349, 0.4085], ["Zr", 0.4491, 0.3187, 0.5335], ["O", 0.9107, 0.515, 0.8812], ["O", 0.818, 0.1744, 0.3509], ["O", 0.9144, 0.2327, 0.6814], ["O", 0.9546, 0.9528, 0.7195], ["N", 0.7993, 0.9959, 0.4834], ["O", 0.7127, 0.4558, 0.7849], ["O", 0.6024, 0.8094, 0.8835], ["O", 0.4414, 0.0176, 0.3348], ["O", 0.7087, 0.3405, 0.333], ["O", 0.2478, 0.2008, 0.4938], ["Al", 0.0302, 0.6309, 0.7179], ["Zr", 0.8598, 0.1734, 0.4368], ["O", 0.9851, 0.7937, 0.8153], ["Zr", 0.4921, 0.1049, 0.5897], ["O", 0.855, 0.0182, 0.8894], ["O", 0.1416, 0.3993, 0.5996], ["O", 0.3976, 0.4107, 0.6001], ["O", 0.9386, 0.369, 0.4555], ["N", 0.6432, 0.082, 0.427], ["N", 0.4003, 0.2219, 0.8373], ["O", 0.3667, 0.5744, 0.4022], ["O", 0.1891, 0.683, 0.4334], ["O", 0.2196, 0.0538, 0.7566], ["Al", 0.5638, 0.1737, 0.4626], ["Zr", 0.2417, 0.8513, 0.6399], ["O", 0.5114, 0.5185, 0.7738], ["Al", 0.5064, 0.006, 0.6937], ["O", 0.9289, 0.6983, 0.7069], ["O", 0.6499, 0.5379, 0.2758], ["O", 0.3778, 0.5368, 0.8487], ["O", 0.7126, 0.6277, 0.8596], ["Zr", 0.5112, 0.0534, 0.8195], ["O", 0.9947, 0.2988, 0.8684], ["O", 0.9047, 0.5029, 0.2785], ["O", 0.2498, 0.4558, 0.4966], ["O", 0.6522, 0.1421, 0.2761], ["O", 0.0295, 0.4204, 0.3325], ["O", 0.8438, 0.8485, 0.4005], ["Al", 0.8205, 0.6631, 0.6524], ["Zr", 0.8606, 0.6067, 0.8308], ["Al", 0.9704, 0.1527, 0.8456], ["O", 0.1974, 0.6163, 0.8378], ["N", 0.0251, 0.2119, 0.4894], ["Zr", 0.2165, 0.0233, 0.4908], ["N", 0.9631, 0.6193, 0.3759], ["O", 0.859, 0.361, 0.5736], ["O", 0.9355, 0.2109, 0.2593], ["Al", 0.7626, 0.8358, 0.4616], ["Zr", 0.233, 0.4875, 0.3406], ["Al", 0.6247, 0.3822, 0.6555], ["N", 0.6781, 0.8232, 0.7833], ["Zr", 0.0659, 0.8777, 0.7474], ["Zr", 0.3052, 0.4691, 0.7652], ["O", 0.8515, 0.7328, 0.3201], ["O", 0.2765, 0.4791, 0.6803], ["O", 0.3387, 0.9101, 0.8398], ["Al", 0.714, 0.3124, 0.5405], ["Al", 0.1283, 0.1907, 0.4369], ["Zr", 0.7779, 0.5382, 0.3279], ["O", 0.6032, 0.7819, 0.4515], ["Al", 0.0414, 0.5732, 0.3222], ["O", 0.4889, 0.2976, 0.6966], ["O", 0.1071, 0.148, 0.8363], ["O", 0.1298, 0.8001, 0.5651], ["O", 0.1194, 0.4105, 0.7676], ["Zr", 0.2522, 0.7598, 0.5153], ["O", 0.4506, 0.8569, 0.6586], ["N", 0.6369, 0.3579, 0.4848], ["Al", 0.2419, 0.172, 0.8061], ["O", 0.6376, 0.916, 0.5773], ["O", 0.3083, 0.2993, 0.7555], ["Al", 0.5599, 0.3817, 0.4178], ["O", 0.8733, 0.5815, 0.4995], ["Zr", 0.585, 0.6597, 0.8314], ["Al", 0.5204, 0.5295, 0.3086], ["Al", 0.7515, 0.7909, 0.3397], ["O", 0.5986, 0.5219, 0.543], ["O", 0.0421, 0.8167, 0.4661], ["O", 0.7683, 0.3999, 0.6816], ["O", 0.0377, 0.9766, 0.539], ["Zr", 0.9209, 0.0789, 0.3179], ["Zr", 0.6042, 0.0068, 0.3495], ["Zr", 0.988, 0.7991, 0.3872], ["Zr", 0.5148, 0.3511, 0.7788], ["Al", 0.1754, 0.0388, 0.3433], ["O", 0.1456, 0.0515, 0.4154], ["Zr", 0.6097, 0.9523, 0.497], ["O", 0.9792, 0.5713, 0.7822], ["O", 0.1625, 0.8889, 0.3494], ["N", 0.2148, 0.6649, 0.3194], ["Zr", 0.2997, 0.8328, 0.3793], ["N", 0.2253, 0.3261, 0.3898], ["Al", 0.4602, 0.7796, 0.5966], ["H", 0.9744, 0.215, 0.2238], ["H", 0.5696, 0.3807, 0.248], ["H", 0.6165, 0.1166, 0.2396], ["H", 0.2593, 0.701, 0.2828], ["H", 0.4107, 0.2217, 0.8787], ["H", 0.8784, 0.967, 0.9107], ["H", 0.5522, 0.8182, 0.9116], ["H", 0.3268, 0.5695, 0.8644]]}, "definitions": "The barrier for holes is the channel's valence edge less the insulator's, and that for electrons is the insulator's conduction edge less the channel's. By our own rule, the glass's valence edge passes over one filled level for every 20 anions, which in oxides usually puts it 0.2 to 0.7 eV under the highest, and with nitrogen can put it further. Its conduction edge passes over up to as many empty levels that are spread over fewer than ten atoms.", "run_times": ["r²SCAN and HSE06 on the channel in our DFT code, 2 runs (3 to 12 atoms): 17 to 235 s each on 16 vCPUs (AMD EPYC, Intel Xeon).", "melt, quench and vibrations of the glass with PET-MAD, 6 runs (114 atoms): 2,313 to 2,635 s each on 4 vCPUs (AMD EPYC).", "r²SCAN relaxation of the glass in our DFT code, 6 runs (114 atoms): 119 to 658 s each on 16 vCPUs (AMD EPYC).", "levels of the glass in our DFT code, once with HSE06 and twice with dielectric-dependent PBE0, 6 runs (114 atoms): 182 to 425 s each on 16 vCPUs (AMD EPYC, Intel Xeon).", "melt and quench of the film with PET-MAD, 16 runs (167 atoms): 1,622 to 3,018 s each on 4 vCPUs (AMD EPYC, Intel Xeon).", "relaxation of the sheet on the film with PET-MAD and D3, 16 runs (203 atoms): 505 to 821 s each on 4 vCPUs (AMD EPYC).", "r²SCAN+rVV10 relaxation of the stack in our DFT code, 16 runs (203 atoms): 122 to 221 s each on 16 vCPUs (AMD EPYC, Intel Xeon)."]}